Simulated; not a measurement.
{"formula": "AgGaS2", "space_group": "I-42d", "property": "relaxed structure and ground state", "method": {"name": "PBE", "program": "VASP 6.6.1", "in_general": "The crystal is relaxed with density functional theory in VASP, a plane-wave PAW code, using PBE, a GGA functional, with spin. DFT starts from a learned potential's guess (PET-MAD or PET-OMat) where that lies near the starting structure, and from the starting structure too where the guess goes far. A few collinear magnetic orders are tried wherever a moment survives, and the relaxation keeps the starting symmetry unless such an order lowers it. All this is at 0 K, for perfectly ordered crystals, without zero-point energy, spin–orbit coupling, a Hubbard U or long-range dispersion forces. VASP gives the energies, forces and stresses, and our own optimiser moves the atoms and the cell, with the stress corrected for the finite cutoff."}, "structure": {"cell": {"a": 5.778, "c": 10.627}, "sites": [["Ag", "4a", 0, 0, 0], ["Ga", "4b", 0, 0, 0.5], ["S", "8d", 0.2862, 0.25, 0.125]], "relaxed_in": "PBE", "starting_structure": "a measured one from the Crystallography Open Database", "before_relaxation": {"space_group": "I-42d", "cell": {"a": 5.743, "c": 10.26}, "sites": [["Ag", "4a", 0, 0, 0], ["Ga", "4b", 0, 0, 0.5], ["S", "8d", 0.28, 0.25, 0.125]]}}, "values": {"volume_Å3_per_atom": 22.17, "density_g_per_cm3": 4.53, "formation_energy_eV_per_atom": -0.512, "band_gap_eV": 0.91, "least_direct_gap_eV": 0.91, "magnetic_order": "none"}, "measured": ["Measured at an unlisted temperature: a = 5.743 Å and c = 10.260 Å (Hahn et al., Zeitschrift für anorganische und allgemeine Chemie, 1953; COD 1509348). The relaxed volume is 4.8% larger. In the measured cell, the relaxed fractional coordinates put every atom within 0.04 Å of its measured place."], "notes_on_the_results": {"notes": ["Relaxed AgGaS₂: space group I-42d, 8 atoms in the primitive cell, 22.17 Å³ per atom, 4.53 g/cm³", "Neighbours: Ag has 4 S at 2.57 Å [AgS₄ tetrahedron, angles 106 to 118°]. Ga has 4 S at 2.32 Å [GaS₄ tetrahedron]. S has 2 Ga at 2.32 Å (116° apart) and 2 Ag at 2.57 Å. The shortest Ag–Ag distance is 3.92 Å, Ag–Ga 3.92 Å and Ga–Ga 3.92 Å.", "Formation energy: −0.512 eV per atom, from fcc Ag (space group Fm-3m), α-Ga (space group Cmce) and orthorhombic S₈ (space group Fddd).", "Magnetism: no moments survive from a start with parallel spins.", "Band gap (PBE): 0.91 eV, direct, at Γ."]}, "run_times": {"this_calculation": ["VASP, PBE single point, 3 runs (8 atoms): from 32 s (32 k-points, spin-polarised, light settings) to 48 s (128 k-points) on 16 vCPUs (Intel Xeon), summing to 2.0 min.", "The learned potential PET-OMat, finite-difference Hessian to precondition DFT's relaxation, 2 runs (8 atoms): 6 to 7 s each on 4 vCPUs.", "VASP, PBE relaxation, 2 runs (8 atoms): 31 s (75 k-points, 2 steps) and 41 s (32 k-points, 3 steps) on 16 vCPUs (AMD EPYC).", "VASP, PBE single point with band energies (8 atoms, 5×5×5 k-mesh, bands at 97 k-points): 90 s on 16 vCPUs (AMD EPYC).", "Together these used 76 vCPU-minutes."]}}